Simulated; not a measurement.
{"formula": "CuZn2InSe4", "space_group": "I-42m", "property": "relaxed structure and formation energy", "method": {"name": "r²SCAN", "program": "dft", "known_error": "On compounds other than oxides and halides in our tests, it missed measured formation enthalpies by 0.06 eV per atom and volumes by 1.6% on average. Its competing phases and elements may have used any of our builds. Put on one zero, their energies agreed within 0.13 meV per atom in nine of ten, but about one magnetic run in fifty ended in another state."}, "notes": ["A learned potential took the relaxation's first steps, and DFT finished it. No distortion of lower symmetry was looked for, except any that an order of spins or orbitals brings, so the crystal may be unstable against one.", "The hull is built from a list of measured and predicted phases of these elements, in the same method. Most of those were relaxed by a learned potential and then loosely by DFT, which in a few left the potential's cell as it was.", "In our tests the cohesive energies of 22 transition metals missed by 0.4 eV per atom on average, and a compound carries its elements' errors in proportion.", "Our list of phases has no other structure of this formula, so none was compared.", "The relaxed crystal is itself among the listed phases, one from the Materials Project.", "r²SCAN puts Cu's and Ag's filled d levels too high, so such a compound's gap is typically 0.6 to 1.1 eV too narrow, and can close."], "structure": {"cell": {"a": 5.735, "c": 11.497}, "sites": [["Cu", "2a", 0, 0, 0], ["Zn", "4d", 0, 0.5, 0.25], ["In", "2b", 0, 0, 0.5], ["Se", "8i", 0.2356, 0.2356, 0.1284]], "relaxed_in": "r²SCAN", "before_relaxation": {"source": "a calculated one from the Materials Project", "space_group": "I-42m", "cell": {"a": 5.804, "c": 11.596}, "sites": [["Cu", "2a", 0, 0, 0], ["Zn", "4d", 0, 0.5, 0.25], ["In", "2b", 0, 0, 0.5], ["Se", "8i", 0.2358, 0.2358, 0.1281]]}}, "values": {"formation_energy_eV_per_atom": -0.699, "energy_above_hull_meV_per_atom": 5, "cohesive_energy_eV_per_atom": 3.12, "band_gap_eV": 0.71, "gap_is_direct": true, "least_direct_gap_eV": 0.71, "density_g_per_cm3": 5.49, "volume_Å3_per_atom": 23.63, "magnetic_order": "none", "dimensions_of_bonding": 3, "is_polar": false, "nearest_neighbours_Å": {"Cu–Se": 2.41, "Zn–Se": 2.47, "In–Se": 2.6}, "neighbours": {"Cu": "4 Se at 2.41 Å [CuSe₄ tetrahedron, angles 105 to 112°]", "Zn": "4 Se at 2.47 Å [ZnSe₄ tetrahedron]", "In": "4 Se at 2.60 Å [InSe₄ tetrahedron]", "Se": "1 Cu at 2.41 Å, 2 Zn at 2.47 Å and 1 In at 2.60 Å"}, "lowest_mixture_of_other_formulas": [{"formula": "ZnSe", "space_group": "F-43m", "share_of_atoms": 0.5, "formation_energy_eV_per_atom": -0.851, "structure_is_from": "the Materials Project"}, {"formula": "CuInSe2", "space_group": "I-42d", "share_of_atoms": 0.5, "formation_energy_eV_per_atom": -0.559, "structure_is_from": "the Materials Project"}], "energy_above_that_mixture_meV_per_atom": 5}, "notes_on_the_results": {"notes": ["Through its 4 Se, Cu shares corners with 8 Zn and 4 In. Through its 4 Se, Zn shares corners with 4 Cu, 4 Zn (Zn–Se–Zn 111°) and 4 In. Through its 4 Se, In shares corners with 4 Cu and 8 Zn.", "The formation energy is relative to fcc Cu, hcp Zn, tetragonal In and trigonal Se.", "No moments survive from a start with parallel spins.", "The band gap is direct, at Γ."]}, "run_times": {"relaxation_and_ground_state": ["The learned potential PET-MAD, first guess at the structure, which DFT may not use (8 atoms): 14 s on 4 vCPUs (AMD EPYC).", "r²SCAN single point, 3 runs (8 atoms): from 8 s (256 k-points) to 24 s (75 k-points, spin-polarised) on 4 vCPUs, summing to 50 s.", "r²SCAN relaxation (8 atoms, 5×5×5 k-mesh, 4 steps): 20 s on 4 vCPUs (Intel Xeon 6975P-C).", "r²SCAN single point with band energies, 2 runs (8 atoms, 147 k-points): 8 s (bands at 3 k-points) and 17 s (bands at 70 k-points) on 4 vCPUs (Intel Xeon 6975P-C).", "Together these used 7.3 vCPU-minutes."]}}